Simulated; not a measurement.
{"formula": "C13H15Fe2O6PS2", "space_group": "P-1", "property": "relaxed structure and formation energy", "method": {"name": "r²SCAN+rVV10", "program": "dft", "known_error": "On molecular and organic crystals with hydrogen in our tests, none with a Hubbard U, it put 14 formation energies 0.1 eV per atom below their measured enthalpies, and made volumes 5% too small, on average. Its competing phases and elements may have used any of our builds. Put on one zero, their energies agreed within 0.13 meV per atom in nine of ten, but about one magnetic run in fifty ended in another state."}, "notes": ["The hull is built from a list of measured and predicted phases of these elements, in the same method. Most of those were relaxed by a learned potential and then loosely by DFT, which in a few left the potential's cell as it was.", "In our tests the cohesive energies of 22 transition metals missed by 0.4 eV per atom on average, and a compound carries its elements' errors in proportion.", "The formation energy leaves out zero-point energy, which matters with so much hydrogen.", "The cohesive energy is relative to free atoms, and not to free molecules.", "An organic compound can lie far above the hull and still keep, since its bonds change only over high barriers.", "The groups are judged by their atoms' distances, and leave out bonds to metals.", "A label such as Fe1 counts that element's sites, in the structure's order.", "Our list of phases has no other structure of this formula, so none was compared.", "In a crystal of molecules, the gap in r²SCAN+rVV10 was typically 35 to 45% narrower than by G₀W₀ in our tests."], "structure": {"cell": {"a": 8.819, "b": 10.012, "c": 10.819, "alpha": 105.65, "beta": 93.36, "gamma": 112.4}, "sites": [["Fe", "2i", 0.0621, 0.2574, 0.2816], ["Fe", "2i", 0.299, 0.1829, 0.3236], ["H", "2i", 0.0265, 0.1654, 0.8953], ["H", "2i", 0.0157, 0.6887, 0.1437], ["H", "2i", 0.0452, 0.1869, 0.7382], ["H", "2i", 0.2783, 0.8855, 0.443], ["H", "2i", 0.2787, 0.7402, 0.3057], ["H", "2i", 0.2881, 0.9244, 0.0201], ["H", "2i", 0.3041, 0.7712, 0.0659], ["H", "2i", 0.3031, 0.3048, 0.9731], ["H", "2i", 0.3139, 0.3984, 0.7642], ["H", "2i", 0.3487, 0.524, 0.6729], ["H", "2i", 0.4011, 0.5998, 0.9547], ["H", "2i", 0.4578, 0.9171, 0.3687], ["H", "2i", 0.4708, 0.9562, 0.1239], ["H", "2i", 0.4606, 0.7346, 0.8718], ["H", "2i", 0.4717, 0.6517, 0.3383], ["C", "2i", 0.0117, 0.3036, 0.4384], ["C", "2i", 0.0291, 0.6406, 0.7833], ["C", "2i", 0.0246, 0.8047, 0.1823], ["C", "2i", 0.1144, 0.9178, 0.7735], ["C", "2i", 0.2424, 0.1511, 0.4681], ["C", "2i", 0.3216, 0.8628, 0.3506], ["C", "2i", 0.3295, 0.4778, 0.1546], ["C", "2i", 0.3356, 0.8931, 0.0982], ["C", "2i", 0.3455, 0.3362, 0.0776], ["C", "2i", 0.4077, 0.4999, 0.7503], ["C", "2i", 0.4424, 0.5335, 0.2844], ["C", "2i", 0.4728, 0.6332, 0.881], ["C", "2i", 0.4934, 0.7883, 0.6521], ["P", "2i", 0.2411, 0.9373, 0.2396], ["O", "2i", 0.0135, 0.661, 0.4576], ["O", "2i", 0.1008, 0.5823, 0.8234], ["O", "2i", 0.2029, 0.1241, 0.5618], ["O", "2i", 0.2347, 0.0281, 0.8066], ["O", "2i", 0.244, 0.5355, 0.1186], ["O", "2i", 0.3568, 0.7743, 0.6324], ["S", "2i", 0.1972, 0.1756, 0.1273], ["S", "2i", 0.3237, 0.4238, 0.3877]], "relaxed_in": "r²SCAN+rVV10", "before_relaxation": {"source": "a measured one from the Crystallography Open Database", "space_group": "P-1", "cell": {"a": 8.955, "b": 10.214, "c": 11.056, "alpha": 105.4, "beta": 93.51, "gamma": 112.21}, "sites": [["Fe", "2i", 0.0687, 0.257, 0.2804], ["Fe", "2i", 0.301, 0.1807, 0.3214], ["H", "2i", 0.0196, 0.1664, 0.8823], ["H", "2i", 0.0216, 0.7098, 0.1511], ["H", "2i", 0.0301, 0.1846, 0.7463], ["H", "2i", 0.2723, 0.8754, 0.4223], ["H", "2i", 0.2889, 0.7587, 0.3051], ["H", "2i", 0.2949, 0.9248, 0.0341], ["H", "2i", 0.3022, 0.7884, 0.0697], ["H", "2i", 0.3193, 0.3149, 0.9886], ["H", "2i", 0.3254, 0.4183, 0.7611], ["H", "2i", 0.3659, 0.5338, 0.6845], ["H", "2i", 0.4109, 0.6085, 0.9432], ["H", "2i", 0.4359, 0.914, 0.3682], ["H", "2i", 0.4501, 0.9447, 0.1233], ["H", "2i", 0.4651, 0.724, 0.8669], ["H", "2i", 0.4716, 0.6325, 0.3238], ["C", "2i", 0.0148, 0.2994, 0.4357], ["C", "2i", 0.0216, 0.6364, 0.7818], ["C", "2i", 0.0282, 0.8091, 0.1839], ["C", "2i", 0.1111, 0.9157, 0.7755], ["C", "2i", 0.2485, 0.1511, 0.4666], ["C", "2i", 0.3186, 0.8627, 0.3462], ["C", "2i", 0.3306, 0.4722, 0.1552], ["C", "2i", 0.3329, 0.8938, 0.1001], ["C", "2i", 0.3453, 0.3328, 0.0805], ["C", "2i", 0.4104, 0.5058, 0.7509], ["C", "2i", 0.4394, 0.5256, 0.2835], ["C", "2i", 0.474, 0.6363, 0.8789], ["C", "2i", 0.4904, 0.7902, 0.6518], ["P", "2i", 0.241, 0.9386, 0.2389], ["O", "2i", 0.0128, 0.6693, 0.4647], ["O", "2i", 0.0885, 0.5764, 0.8189], ["O", "2i", 0.2133, 0.1286, 0.5592], ["O", "2i", 0.2287, 0.0215, 0.8087], ["O", "2i", 0.2516, 0.5322, 0.1182], ["O", "2i", 0.3562, 0.7737, 0.6302], ["S", "2i", 0.2001, 0.1752, 0.1284], ["S", "2i", 0.3259, 0.4181, 0.3846]]}}, "values": {"formation_energy_eV_per_atom": -0.377, "energy_above_hull_meV_per_atom": 259, "cohesive_energy_eV_per_atom": 4.78, "band_gap_eV": 2.6, "gap_is_direct": true, "least_direct_gap_eV": 2.6, "density_g_per_cm3": 1.88, "volume_Å3_per_atom": 10.72, "magnetic_order": "none", "covalent_groups_of_non_metals_per_formula_unit": {"C3H9P": 1, "C5H6OS2": 1, "CO": 5}, "dimensions_of_bonding": 0, "is_polar": false, "nearest_neighbours_Å": {"H–C": 1.09, "C–O": 1.15, "Fe–C": 1.73, "C–P": 1.81, "C–S": 1.86}, "neighbours": {"Fe1": "3 C (2 at 1.76 and 1 at 1.77 Å), 2 S at 2.26 and 2.27 Å and 1 Fe at 2.53 Å", "Fe2": "2 C at 1.73 and 1.74 Å (101° apart), 1 P at 2.22 Å, 2 S at 2.23 and 2.24 Å and 1 Fe at 2.53 Å", "H1, H2, H3, H4, H5, H6, H7, H8, H9, H10, H11, H12, H13, H14 and H15": "1 C at 1.09 Å", "C1, C2, C4, C5 and C13": "1 O at 1.15 to 1.16 Å and 1 Fe at 1.73 to 1.77 Å (O–C–Fe 174 to 177°)", "C3, C6 and C8": "3 H at 1.09 Å and 1 P at 1.81 to 1.82 Å", "C7": "1 O at 1.21 Å and 2 C at 1.50 and 1.51 Å", "C9 and C11": "1 H at 1.09 Å, 2 C at 1.50 to 1.53 Å (C–C–C 104 to 105°) and 1 S at 1.86 to 1.88 Å", "C10 and C12": "2 H at 1.09 Å (107° apart) and 2 C at 1.53 to 1.55 Å (C–C–C 106°)", "P": "3 C (2 at 1.81 and 1 at 1.82 Å) and 1 Fe at 2.22 Å", "O1, O2, O3, O4, O5 and O6": "1 C at 1.15 to 1.21 Å", "S1 and S2": "1 C at 1.86 to 1.88 Å and 2 Fe at 2.23 to 2.27 Å"}, "lowest_mixture_of_other_formulas": [{"formula": "CH4", "space_group": "I-43m", "share_of_atoms": 0.353, "formation_energy_eV_per_atom": -0.258, "structure_is_from": "the Materials Project"}, {"formula": "FePO4·2H2O", "space_group": "Pbca", "share_of_atoms": 0.308, "formation_energy_eV_per_atom": -1.629, "structure_is_from": "the Materials Project"}, {"formula": "C", "share_of_atoms": 0.263}, {"formula": "FeS2", "space_group": "Pnnm", "share_of_atoms": 0.077, "formation_energy_eV_per_atom": -0.57, "structure_is_from": "the Materials Project"}], "energy_above_that_mixture_meV_per_atom": 259}, "measured": ["Measured at an unlisted temperature: a = 8.955 Å, b = 10.214 Å, c = 11.056 Å, α = 105.40°, β = 93.51° and γ = 112.21° (Chem.Commun., 2014; COD 7115452). The relaxed volume is 5.8% smaller. In the measured cell, the relaxed fractional coordinates put every atom but H within 0.11 Å of its measured place, and every H within 0.22 Å. A measured place of H is often rough, above all where it was found with X-rays, which hardly see H and put it too near the atom that it is bonded to."], "notes_on_the_results": {"notes": ["DFT reaches this structure both by itself and after a learned potential has taken the relaxation's first steps. No distortion of lower symmetry was looked for, except any that an order of spins or orbitals brings, so the crystal may be unstable against one.", "Its volume ends 6% smaller than in the measured structure from which it began. The calculation leaves out thermal and zero-point expansion.", "The strongest bonds, judged by their lengths, form separate Fe₂H₁₅C₁₃PO₆S₂ groups, and the shortest contact between those is H–H at 2.25 Å. Between atoms other than H it is C–O at 3.03 Å.", "The formation energy is relative to ferromagnetic bcc Fe, H₂ molecules, graphite, black P (measured enthalpies usually start from red P or else from white P, which lies higher), O₂ molecules and orthorhombic S₈.", "The FeS₂ in the mixture lies 7 meV per atom below its usual form, which is in space group Pa-3 (COD 7700358).", "No moments survive from a start with parallel spins.", "The band gap is direct, at a point near k = (0.08, 0.19, 0.15). The valence bands are as high at a point near k = (0.18, 0.11, 0.01), to within 0.01 eV. The conduction bands are as low at the zone-boundary point k = (0, 0, 0.5), to within 0.01 eV. Here k is in the reciprocal axes of the conventional cell."]}, "run_times": {"relaxation_and_ground_state": ["The learned potential PET-OMat, first guess at the structure, which DFT may not use (78 atoms): 40 s on 4 vCPUs (Intel Xeon).", "r²SCAN+rVV10 single point, 2 runs (78 atoms, 12 k-points, spin-polarised): 13 to 31 s each on 16 vCPUs.", "r²SCAN+rVV10 relaxation, 4 runs (78 atoms): from 29 s (12 k-points, 14 steps) to 39 s (60 k-points, 2 steps) on 16 vCPUs, summing to 2.2 min.", "r²SCAN+rVV10 single point with band energies, 2 runs (78 atoms, 18 k-points): 15 s (bands at 40 k-points) and 69 s (bands at 75 k-points) on 16 vCPUs.", "Together these used 72 vCPU-minutes."]}}